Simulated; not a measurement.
{"material": "R-3m YOF(0001) on Fm-3m ZrN(100)", "what": "A dielectric film's permittivity, and the inverse capacitance of its ideal interface, calculated in r²SCAN+rVV10", "check_against_measurements": "The interface capacitance from this method failed its check against measurements, so it is only an ideal, abrupt interface's and shouldn't be taken for a real device's. On six measured capacitors it did worse than guessing, being about 60 m²/F too low for two of amorphous Al₂O₃, for which sapphire stood in, and from 7 too low to 9 too high for the others. The permittivities were far better than guessing, but also missed the bars that were set beforehand: the static one through a few crystals with soft modes, and the electronic one narrowly.", "cell": {"method": "Both lattices are from r²SCAN+rVV10 in VASP, and the electrode is strained to fit the film. This is the pair's smallest fit, whose faces needn't be those that would grow. The learned potential PET-MAD, with D3's dispersion, relaxed 32 placings and chose the endings and how the two lie. r²SCAN+rVV10 in our DFT code then relaxed the stack to 0.01 eV/Å, within any symmetry that it nearly had, and with the electrode's last 3 Å held where that potential left it. The DFT runs have no spin. It wasn't searched for unstable modes, and nothing tests whether the two would react.", "film": {"bulk_lattice_lengths_A": [3.786, 3.786, 18.832], "atoms": 120, "thickness_between_outer_atoms_A": 23.7, "plane_at_the_interface_before_relaxing": "5 F"}, "electrode": {"bulk_lattice_lengths_A": [4.58, 4.58, 4.58], "atoms": 60, "thickness_between_outer_atoms_A": 9.4, "plane_at_the_interface_before_relaxing": "6 Zr and 6 N", "strain_in_the_plane": "+1.2% and −2.6%"}, "shortest_distance_across": "2.30 Å, from the electrode's Zr to the film's F"}, "definitions": "The permittivity is along the film's normal. For a film of thickness t, 1/C per area is t/(ε ε₀) plus this one interface's inverse capacitance, and a capacitor's other interface adds its own. t counts from where the film would begin if all its atoms had the density of its middle, and each Å by which that plane is moved into the film adds 11.29/ε m²/F. A negative value only means that the film acts thinner than t. The added oxide thickness is the same quantity in Å of SiO₂. The electrode's imperfect screening is included. A small part of that, the Fermi level's rise within its bands, was worked out from its levels outside the program. Here t counts from 1.37 Å above the electrode's highest atom. Our DFT code's own output counts t from the input's dielectric_boundary, midway between the two sides, and lacks that small part, so it prints another value.", "with_relaxed_ions": {"method": "r²SCAN+rVV10, on 4×3 k-points with 0.15 eV of Gaussian smearing. A charged sheet over the film draws in 3×10¹² electrons per cm², and the values come from a straight line through the potential's change in the film. The ions relax in its field, at 0 K, with the film free along its normal and in shear but clamped in its plane. In a first attempt the gate moved an atom by 0.47 Å, so the stack was relaxed more tightly beforehand. That moved atoms up to 0.48 Å from the structure below, and for these values t counts from 1.35 Å above the highest atom under the film.", "program": "Our DFT code (PAW, 500 eV)", "known_error": "The permittivity was a median of 4% from measurements at room temperature, on 39 crystals, but four of the five measured above 30 came out 18 to 110% too high. The inverse capacitance failed its check, and in trials on about 40 stacks a thicker film, a tighter relaxation or an electrode's finer k-mesh moved it by up to 0.8 m²/F, but for one that then fell into another structure.", "warnings": ["Some of these results are doubtful; see the notes after them."], "errors_from_the_lines_bend_and_any_leak_alone": {"permittivity": 0.8, "inverse_capacitance_m2_per_F": 0.9}, "static_permittivity": 11.3, "inverse_interface_capacitance_m2_per_F": 0.0, "added_oxide_thickness_A": 0.0, "notes_on_the_results": {"warnings": ["The gate stack's results may be inaccurate because the permittivity varies by 7.3% near the middle of the film. Use a thicker film of one material.", "The structure below isn't a minimum, as a tighter relaxation moved atoms by up to 0.48 Å. The frozen values are from before that and the relaxed ones from after, so they differ by more than the ions' response."]}}, "with_frozen_ions": {"method": "r²SCAN+rVV10, on 4×3 k-points with 0.15 eV of Gaussian smearing. A charged sheet over the film draws in 3×10¹² electrons per cm², and the values come from a straight line through the potential's change in the film. The ions are frozen.", "program": "Our DFT code (PAW, 500 eV)", "known_error": "The permittivity was 5% too high on average, against 36 measured crystals. This inverse capacitance wasn't compared with measurements. A k-mesh twice as fine moved it by up to 0.3 m²/F on ten electrodes. VASP repeated it within 0.5 on five of the six stacks that had a value in both codes.", "warnings": ["Some of these results are doubtful; see the notes after them."], "why_null": "The inverse capacitance's own estimated error is 1.6 m²/F.", "errors_from_the_lines_bend_and_any_leak_alone": {"permittivity": 0.1, "inverse_capacitance_m2_per_F": 2.0}, "electronic_permittivity": 3.11, "inverse_interface_capacitance_m2_per_F": null, "added_oxide_thickness_A": null, "notes_on_the_results": {"warnings": ["The gate stack's results may be far off because 0.2% of the carriers leaked into the film. Try fewer carriers or a smaller smearing width. If the film atoms closest to the channel are conducting, move dielectric_boundary past them.", "The gate stack's results may be inaccurate because the permittivity varies by 3.5% near the middle of the film. Use a thicker film of one material.", "The structure below isn't a minimum, as a tighter relaxation moved atoms by up to 0.48 Å. The frozen values are from before that and the relaxed ones from after, so they differ by more than the ions' response."]}}, "bulk_crystal": {"method": "The dielectric response of the film's bulk crystal in r²SCAN+rVV10, along the film's normal, at 0 K and in a fixed cell", "program": "our DFT code", "known_error": "Against measurements, the electronic value was 5% too high on average (41 crystals). The static one was a median of 5% off (43), but up to 60% too high where a mode is soft, and over three times too high in rutile.", "pressure_at_this_lattice_GPa": 0.0, "static_permittivity": 11.3, "electronic_permittivity": 3.11}, "structure": {"about": "As relaxed above. The first 120 atoms are the film's.", "cell_in_the_plane_A": [[0.0, 6.558], [-9.465, -3.279]], "symbols": "F Y O O Y F F Y O O Y F F Y O O Y F F Y O O Y F F Y O O Y F F Y O O Y F F Y O O Y F F Y O O Y F F Y O O Y F F Y O O Y F F Y O O Y F F Y O O Y F F Y O O Y F F Y O O Y F F Y O O Y F F Y O O Y F F Y O O Y F F Y O O Y F F Y O O Y F F Y O O Y F Zr N Zr N Zr N Zr N Zr N Zr N Zr N Zr N Zr N Zr N Zr N Zr N Zr N Zr N Zr N Zr N Zr N Zr N Zr N Zr N Zr N Zr N Zr N Zr N Zr N Zr N Zr N Zr N Zr N Zr N", "positions_A": "-7.57 2.13 41.19; -9.47 3.23 40.13; -5.68 1.04 39.56; -5.68 3.23 37.88; -5.68 1.04 37.32; -7.57 2.13 36.27; -5.68 1.04 34.91; -7.57 2.13 33.86; -7.57 -0.05 33.31; -7.57 2.13 31.59; -9.47 3.23 31.04; -5.68 1.04 29.99; -5.68 3.23 28.63; -5.68 1.04 27.59; -7.57 2.13 27.03; -5.68 1.04 25.32; -7.58 2.13 24.76; -7.58 -0.05 23.72; -7.57 2.14 22.36; 0.00 -0.05 21.30; -5.68 1.05 20.77; -5.66 3.24 19.06; -5.68 1.03 18.52; -7.42 2.16 17.49; -3.79 2.13 41.19; -5.68 3.23 40.13; -1.90 1.04 39.56; -1.90 3.23 37.88; -1.90 1.04 37.32; -3.79 2.13 36.27; -1.90 1.04 34.91; -3.79 2.13 33.86; -3.79 -0.05 33.31; -3.79 2.13 31.59; -5.68 3.23 31.04; -1.90 1.04 29.99; -1.90 3.23 28.63; -1.90 1.04 27.59; -3.79 2.13 27.03; -1.90 1.04 25.32; -3.79 2.13 24.76; -3.79 -0.05 23.72; -3.78 2.13 22.35; -5.69 3.23 21.31; -1.88 1.03 20.73; -1.88 3.24 19.08; -1.89 1.02 18.45; -3.66 2.20 17.48; -5.68 -1.14 41.19; -7.57 -0.05 40.13; -3.79 4.32 39.56; -3.79 -0.05 37.88; -3.79 4.32 37.32; -5.68 -1.14 36.27; -3.79 4.32 34.91; -5.68 -1.15 33.86; -5.68 3.23 33.31; -5.68 -1.15 31.59; -7.57 -0.05 31.04; -3.79 4.32 29.99; -3.79 -0.05 28.63; -3.79 4.32 27.59; -5.68 -1.15 27.03; -3.79 4.32 25.32; -5.68 -1.14 24.76; -5.68 3.23 23.72; -5.69 -1.15 22.35; -7.57 -0.06 21.31; -3.79 4.32 20.77; -3.81 -0.04 19.06; -3.80 4.31 18.52; -5.81 -1.08 17.48; -9.47 -1.14 41.19; -1.90 3.23 40.13; -7.57 -2.24 39.56; -7.57 -0.05 37.88; -7.57 -2.24 37.32; -9.47 -1.14 36.27; -7.57 -2.24 34.91; -9.47 -1.15 33.86; -9.47 3.23 33.31; 0.00 2.13 31.59; -1.90 3.23 31.04; -7.57 -2.24 29.99; -7.57 -0.05 28.63; -7.57 -2.24 27.59; -9.47 -1.14 27.03; -7.57 -2.24 25.32; -9.47 -1.15 24.76; -9.47 -3.33 23.71; 0.00 2.13 22.35; -1.90 3.22 21.31; -7.59 -2.25 20.73; -7.59 -0.04 19.08; -7.58 -2.26 18.45; -9.47 -1.08 17.48; -1.90 5.41 41.19; -3.79 -0.05 40.13; -9.47 1.04 39.56; -9.47 -3.33 37.88; 0.00 4.32 37.32; -1.90 5.41 36.27; 0.00 4.32 34.91; -1.90 5.41 33.86; -1.90 3.23 33.31; -1.90 5.41 31.59; -3.79 -0.05 31.04; -9.47 1.04 29.99; 0.00 6.51 28.63; -9.47 1.04 27.59; -1.90 5.41 27.03; 0.00 4.32 25.32; -1.89 5.41 24.76; -1.89 3.23 23.72; -1.90 5.42 22.36; -3.78 -0.05 21.31; -9.47 1.05 20.76; 0.00 6.48 18.99; -9.47 1.02 18.53; -2.06 5.44 17.49; -3.15 2.34 6.20; -4.73 3.98 6.00; -4.73 3.98 8.40; -6.31 2.34 8.36; -3.15 2.34 10.66; -4.73 3.98 10.69; -4.74 3.98 12.99; -3.16 2.35 12.95; -3.19 2.34 15.19; -4.70 3.98 15.33; -3.15 -0.94 6.20; -4.73 0.70 6.00; -4.73 0.70 8.40; -6.31 -0.94 8.36; -3.15 -0.93 10.66; -4.73 0.70 10.69; -4.72 0.71 12.99; -3.16 -0.94 12.94; -3.09 -0.93 15.16; -4.76 0.70 15.33; -6.31 2.34 6.20; -7.89 -2.57 6.00; -7.89 -2.58 8.40; -9.46 2.34 8.36; -6.31 2.35 10.66; -7.88 -2.58 10.69; -7.89 -2.57 12.99; -6.30 2.34 12.94; -6.37 2.35 15.16; -7.87 -2.54 15.40; -6.31 -0.94 6.20; -7.89 0.70 6.00; -7.89 0.70 8.40; -9.46 -0.94 8.36; -6.31 -0.94 10.66; -7.89 0.70 10.68; -7.88 0.70 12.96; -6.30 -0.93 12.95; -6.27 -0.94 15.19; -7.90 0.68 15.26; -9.46 2.34 6.20; -1.58 0.70 6.00; -1.58 0.70 8.40; -3.15 -0.94 8.36; -9.46 2.35 10.66; -1.58 0.70 10.69; -1.58 0.71 12.99; -9.46 2.33 12.92; -9.46 2.37 15.10; -1.58 0.74 15.39; -9.46 -0.94 6.20; -1.58 3.98 6.00; -1.58 3.98 8.40; -3.15 2.34 8.36; -9.46 -0.94 10.65; -1.58 3.98 10.68; -1.58 3.97 12.96; -9.46 -0.92 12.94; -9.46 -0.94 15.19; -1.56 3.96 15.26"}, "run_times": ["structure search with the learned potential PET-MAD and D3 (180 atoms): 322 s on 16 vCPUs (AMD EPYC).", "r²SCAN+rVV10 relaxation of the stack in our DFT code (180 atoms): 1,712 s on 16 vCPUs (Intel Xeon).", "r²SCAN+rVV10 gating of the stack with frozen ions in our DFT code (180 atoms): 543 s on 32 vCPUs (AMD EPYC).", "r²SCAN+rVV10 gating of the stack with relaxed ions in our DFT code, 2 runs (180 atoms): 4,399 to 4,585 s each on 60 vCPUs (Intel Xeon).", "r²SCAN+rVV10 dielectric response of the bulk crystal in our DFT code (6 atoms): 47 s on 16 vCPUs (AMD EPYC)."]}